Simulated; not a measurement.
{"fragment": "SiClF", "formula": "SiClF", "face": "hexagonal MoSi₂(10-11)", "about": "Part of a network of reactions for the thermal atomic layer deposition of MoSi2 on itself. The slab was cut from the crystal at rev-vdW-DF2's lattice (a = 4.612, c = 6.600 Å), and is 6.8 Å thick, with its lowest 45% of atoms held and Si outermost. In rev-vdW-DF2 it had the lowest surface energy, by only 0.7%, of 24 endings of 6 low-index faces that aren't polar, each in its smallest cell, at chemical potentials midway between those of the film's equilibria with its two neighbouring solids. In rev-vdW-DF2's tests of this slab with Cl, CO and an adatom, a finer k-mesh than the energies' moved an energy of adsorption by up to 0.02 eV (1.5%), a wider cell (where the site was the same) by 0.02 eV (1.3%), and more held layers by 0.03 eV (2.0%), where the percentages are of those energies' mean size. The solid MoSi2 of a cycle's reactions is the usual form, against which this one's static energy is +0.028 eV an atom in rev-vdW-DF2. The film is taken to be this form of the crystal, though it may grow in another, or be amorphous.", "method": "Plane-wave PAW DFT. rev-vdW-DF2 made the structures and vibrations, from starts that learned potentials proposed, and r²SCAN+rVV10, optB88-vdW and RPBE are single points on those structures. optB88-vdW is close kin to rev-vdW-DF2, so their agreement shows little, and RPBE has no dispersion, so it binds large fragments too weakly. A star marks what is adsorbed. Each fragment is alone in its cell on a clean face, where a film that grows is crowded and rough. Energies are electronic, with no zero-point energy unless they say so. The slab is Mo18Si42, with its lowest 27 atoms held, in a cell of 1.07 nm² by 22.5 Å, with a dipole correction. Its k-mesh is 2×2 shifted for structures and 3×3 for energies, which are extrapolated from a Gaussian smearing of 0.2 eV. Each energy had a search for lower electronic states. rev-vdW-DF2's also tested for a magnet, and the other methods have spin only where it found one. Free molecules and solids were relaxed in rev-vdW-DF2 too, in cells and meshes of their own, and each method has one cutoff for them and the slab. Atoms count as bonded within 1.22 times the sum of their covalent radii plus 0.1 Å, and hollows of different stacking aren't told apart. Wavenumbers are with the slab held still, so by the reduced mass the stretch of a bond to one of its atoms is too low, by up to about half where that atom is much the lighter.", "search": "The learned potential PET-MAD relaxed 112 starts, which were made by docking it at random sites. It then tried 64 changes to the lowest. Another learned potential relaxed 144 more starts. DFT relaxed 5 of the proposed structures.", "known_errors": ["Against 9 binding energies of H, O and small molecules on Ru, Rh and Ir, derived from measurements, the mean absolute error was 0.33 eV (29% of the mean size) in rev-vdW-DF2, 0.49 (43%) in r²SCAN+rVV10, 0.33 (29%) in optB88-vdW and 0.29 (25%) in RPBE. In rev-vdW-DF2, all of them were too strong. RPBE's error is mostly that of NH₃ and two alkanes, which it binds too weakly or not at all. In rev-vdW-DF2, 7 differences between them of over 0.2 eV (0.61 on average) were 25% off, and 100% had the right sign. So rev-vdW-DF2 missed our pass mark (0.2 eV and 25%, with differences under 50% off and 85% right in sign). Trends between faces are barely tested. No measured case had a halogen, a precursor or a large ligand, or was on Mo or a compound.", "A random 75 early fragments were searched again, about three times as hard and from another seed. In rev-vdW-DF2 that found a state over 0.1 eV lower (3% of a mean formation energy) in 6 of them, by at most 0.8 eV. The larger ones among them had had about 50 to 65 starts on PET-MAD, where later ones have 112."], "first_starts_that_became_something_else_on_PET-MAD": {"SiCl* + F*": 8, "SiF* + Cl*": 6}, "formation_energy_eV": {"reaction": "HF(g) + SiH4(g) + HCl(g) → SiClF* + 3 H2(g)", "rev-vdW-DF2": -2.92, "r²SCAN+rVV10": -3.05, "optB88-vdW": -2.96, "RPBE": -2.13, "range": "0.92 eV, 33% of their mean size (0.13 eV without RPBE)", "signs": "agree"}, "in_rev-vdW-DF2": {"bonded": "Si to 1 Mo and 1 Si", "bonds_to_the_slab_Å": {"Si2–Si(s)": [2.45], "Si2–Mo(s)": [2.47]}, "own_bonds_Å": {"F1–Si2": 1.62, "Si2–Cl3": 2.08}, "bader_charge_e": -0.13, "bader_charges_e": {"F1": -0.86, "Si2": 1.48, "Cl3": -0.74}, "work_function_eV": {"clean": 5.07, "with_it": 5.33}, "d_band_centre_of_the_bonded_atoms_when_clean_eV": -0.1, "largest_move_of_a_slab_atom_Å": 0.5, "wavenumbers_cm-1": "37 69 113 129 183 247 288 504 815", "poses_and_their_eV_above_it_on_the_structures_mesh": [["Si to 1 Mo and 1 Si", 0.0], ["Si to 1 Mo and 1 Si", 0.03], ["Si to 2 Mo and 2 Si; Cl to 1 Si", 0.27]], "structure_Å": "F1 0.00 0.00 2.29; Si2 0.45 -1.08 1.17; Cl3 1.38 -2.53 2.36; Mo(s) 0.96 -0.56 -1.18; Si(s) -1.55 -2.06 0.15"}, "doubts": ["Some of these results are doubtful; see the notes after them."], "notes_on_the_results": {"doubts": ["In DFT 1 of its 5 starts didn't stay whole, and the lowest of those became SiF* + Cl*, so this minimum may be a high and short-lived one, whose energy is no guide to how strongly the face binds it."]}, "run_times": ["a search for a fragment's poses with the learned potential PET-MAD (63 atoms): 456 s on 16 vCPUs (Intel Xeon).", "relaxations with a learned potential, and not DFT (63 atoms): 28 s on one shared H100.", "rev-vdW-DF2 relaxation of a slab, 6 runs (60 to 63 atoms): 35 to 173 s each on 16 vCPUs (AMD EPYC, Intel Xeon).", "rev-vdW-DF2 single point on a slab, with a search for lower electronic states, 3 runs (60 to 63 atoms): 17 to 202 s each on 16 vCPUs (AMD EPYC).", "r²SCAN+rVV10 single point on a slab, with a search for lower electronic states, 2 runs (60 to 63 atoms): 61 to 125 s each on 16 vCPUs (AMD EPYC, Intel Xeon).", "optB88-vdW single point on a slab, with a search for lower electronic states, 2 runs (60 to 63 atoms): 68 to 101 s each on 16 vCPUs (Intel Xeon).", "RPBE single point on a slab, with a search for lower electronic states, 2 runs (60 to 63 atoms): 19 to 34 s each on 16 vCPUs (AMD EPYC, Intel Xeon).", "rev-vdW-DF2 force constants of an adsorbate by finite differences in the DFT code (63 atoms): 135 s on 16 vCPUs (AMD EPYC)."]}